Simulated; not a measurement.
{"formula": "Rb3Ce2PuSe6", "space_group": "C2/m", "property": "Bader charges", "method": {"name": "r²SCAN+rVV10, with Bader's analysis of the density", "program": "our DFT code", "known_error": "In our tests on over 100 crystals, our DFT code's and VASP's mean charges of an element differed by 0.01 e in the median, and by about 0.3 e at most, in perchlorates, where our DFT code's match a calculation with all the electrons."}, "notes": ["A Bader charge is not an oxidation state: in a salt it's usually smaller, and in an alloy it also counts how the atoms share the space.", "Our own script averages the atoms' charges, and gives any maximum of the density on a bond between two like atoms of a non-metal or metalloid to those atoms.", "The values leave out spin–orbit coupling.", "The remaining notes are on the crystal's structure and ground state.", "r²SCAN leaves the 4f electron of trivalent Ce at the Fermi level, which can make an insulator a metal. A partly filled 4f shell has several states in r²SCAN, and a calculation can end in one that is up to 0.1 eV per atom above the lowest.", "A partly filled 5f shell has several states in r²SCAN, and a calculation can end in one that is up to 0.1 eV per atom above the lowest, with another gap and another ranking of the magnetic orders.", "r²SCAN puts the filled 5f levels of plutonium too high and the empty ones too low, so the real gap may be much wider than r²SCAN's.", "r²SCAN+rVV10 can choose the wrong magnetic order, or give one to a crystal that really has none."], "caution": "The crystal's structure or ground state is in some doubt; see the notes after the results.", "values": {"mean_charges_e": {"Rb": 0.79, "Ce": 1.82, "Pu": 1.76, "Se": -1.29}, "mean_basin_volumes_Å3": {"Rb": 28.9, "Ce": 21.6, "Pu": 22.1, "Se": 39.7}}, "structure": {"cell": {"a": 7.583, "b": 13.083, "c": 8.261, "beta": 107.78}, "sites": [["Rb", "2a", 0, 0, 0], ["Rb", "4g", 0, 0.3323, 0], ["Ce", "4h", 0, 0.1664, 0.5], ["Pu", "2d", 0, 0.5, 0.5], ["Se", "4i", 0.2378, 0, 0.7023], ["Se", "8j", 0.2321, 0.3356, 0.7015]], "relaxed_in": "r²SCAN+rVV10", "starting_structure": "a calculated one from the Alexandria database"}, "ground_state": {"method": "r²SCAN+rVV10", "program": "our DFT code", "energy_above_hull_meV_per_atom": 0, "magnetic_order": "ferromagnetic", "kind_of_order_is_decided_in_this_method": false}, "notes_on_the_results": {"notes": ["The remaining notes are on the crystal's structure and ground state.", "The ground state's moments on plutonium are the spins alone, without the orbital moments that spin–orbit coupling brings. The real moments on plutonium, and their order, may be quite different, or they may vanish.", "The magnetic order is undecided, since the lowest states are too close to rank with confidence."]}, "run_times": {"this_property": ["Our DFT code, r²SCAN+rVV10 single point with Bader charges (12 atoms, 100 k-points, spin-polarised): 3.7 min on 16 vCPUs (Intel Xeon)."]}}